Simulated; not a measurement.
{"formula": "TiSe", "space_group": "Pnma", "property": "magnetic moments under pressure", "method": {"name": "r²SCAN, from cells of slightly less and more volume with the shape and atoms relaxed, at 0 K", "program": "dft", "known_error": "In our tests of r²SCAN on three strongly magnetic metals, the net moment's fall with pressure was within 12% of the measured one in two of them, but three times too small in YFe₂, and in 29 crystals whose d ln m/d ln V was 1 or more, another meta-GGA found no magnetic order in half, and typically differed by a factor of two in the rest."}, "notes": ["The remaining notes are on the crystal's structure and ground state.", "A real form can lie above another if it is made at high pressure or temperature. DFT can also misrank two forms, as r²SCAN puts rutile above anatase, and hcp Co above bcc."], "caution": "The crystal's structure or ground state is in some doubt; see the notes after the results.", "values": {"log_moment_slope_with_log_volume": 3.4, "hydrostatic_bulk_modulus_GPa": 107}, "structure": {"cell": {"a": 6.44, "b": 3.496, "c": 6.241}, "sites": [["Ti", "4c", 0.0058, 0.25, 0.192], ["Se", "4c", 0.2164, 0.25, 0.5834]], "relaxed_in": "r²SCAN", "starting_structure": "a measured one from the Crystallography Open Database"}, "ground_state": {"method": "r²SCAN", "program": "dft", "energy_above_hull_meV_per_atom": 13, "magnetic_order": "antiferromagnetic"}, "notes_on_the_results": {"notes": ["With 2% less and more volume (steps of 0.02 in ln V), and the shape and atoms relaxed, in the same magnetic order, the pressure changes by +2.24 and −2.04 GPa, which is a bulk modulus of 107 GPa. Each 1% of volume changes a by 0.24%, b by 0.38% and c by 0.38%.", "The integral of the spin density's size, which is 0.17 μB per atom, changes by −7.30% when squeezed and by +6.30% when stretched, so d ln m/d ln V is 3.40.", "The remaining notes are on the crystal's structure and ground state.", "The crystal lies 13 meV per atom above another structure of this formula, one built by analogy with a form of TiS, in space group P-6m2.", "DFT often gives a metal weak moments that the real one lacks, so this one's may not be real."]}, "run_times": {"this_property": ["r²SCAN relaxation in a fixed cell, 6 runs (8 atoms, 648 k-points, spin-polarised): from 41 s (2 steps) to 3.7 min (4 steps) on 16 vCPUs, summing to 13 min."]}}